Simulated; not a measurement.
{"formula": "CdSiP2", "space_group": "I-42d", "property": "the gap, split-off energies, and Rashba and valley splittings of an insulator", "method": {"name": "a study of the band edges with spin–orbit coupling, starting from the crystal as relaxed in r²SCAN", "program": "dft", "settings": {"functional": "r2SCAN"}, "run_in": "r²SCAN with spin–orbit coupling", "as_run": ["The DFT code calculated the crystal again in r²SCAN with spin–orbit coupling, self-consistently and with no atom moved."], "in_general": "The DFT code finds the band edges self-consistently with spin–orbit coupling, on the ground state's structure. A Rashba or other linear coefficient is half the slope at which the spins' branches part, from where time reversal joins them. In r²SCAN, split-off energies lie typically 5% under the measurements in Carrier and Wei (arXiv:cond-mat/0403409). One giant Rashba splitting matches Sakano's photoemission (arXiv:1205.3005). The gaps are too narrow. The DFT code gives the levels and spins. Our own scripts take their differences and slopes, and take the crystal field out of a split-off energy by Hopfield's model."}, "notes": ["The DFT code calculated the crystal again in r²SCAN with spin–orbit coupling, self-consistently and with no atom moved."], "values": {"band_gap_with_spin–orbit_coupling_in_r²SCAN_in_eV": 1.6, "split-off_energy_of_the_valence_edge_in_r²SCAN_in_eV": null, "spin_splitting_at_the_valence_edge_in_r²SCAN_in_meV": 0, "linear_coefficient_of_the_valence_edge's_spin_splitting_in_r²SCAN_in_eV_Å": 0.05, "share_of_Rashba's_pattern_in_the_valence_edge's_spins_in_r²SCAN_in_%": 0, "share_of_the_valence_edge's_spins_on_one_axis_in_r²SCAN_in_%": 50, "overall_share_of_the_valence_edge's_spins_on_one_axis_in_r²SCAN_in_%": 50, "split-off_energy_of_the_conduction_edge_in_r²SCAN_in_eV": null, "spin_splitting_at_the_conduction_edge_in_r²SCAN_in_meV": 1, "linear_coefficient_of_the_conduction_edge's_spin_splitting_in_r²SCAN_in_eV_Å": 0.1, "share_of_Rashba's_pattern_in_the_conduction_edge's_spins_in_r²SCAN_in_%": 0, "share_of_the_conduction_edge's_spins_on_one_axis_in_r²SCAN_in_%": 50, "overall_share_of_the_conduction_edge's_spins_on_one_axis_in_r²SCAN_in_%": 50, "valley_splitting_of_the_valence_edge_in_r²SCAN_in_meV": 0}, "structure": {"cell": {"a": 5.696, "c": 10.476}, "sites": [["Cd", "4a", 0, 0, 0], ["Si", "4b", 0, 0, 0.5], ["P", "8d", 0.2963, 0.25, 0.125]], "relaxed_in": "r²SCAN", "starting_structure": "a calculated one from the Open Quantum Materials Database"}, "notes_on_the_results": {"notes": ["Band gap with the coupling: 1.60 eV, direct, at Γ, against 1.60 eV without it.", "Without the coupling, the valence edge at Γ has three levels within 277 meV. With it, the second pair of levels there lies 255 meV lower than the first, and the third 307 meV lower. The closest fit to one threefold level has a split-off energy of 72 meV. That doesn't count as a value, since unrelated levels can fit an energy so far under their spread by chance.", "Without the coupling, the conduction edge isn't a threefold level that lies clear of the other bands, so it gets no split-off energy.", "Spins at the valence edge: the band's two branches lie within 1 meV of each other. Near Γ they part by 2αk, with a linear coefficient α of 0.05 eV Å across [0 0 1] and next to nothing along it. The spins turn the opposite way to k as k goes round the point, in Dresselhaus's pattern. Their component along any one axis makes up at most 50% of their squared length, with each direction of k weighted by its splitting squared. By the same measure, Rashba's pattern makes up 0%.", "Spins at the conduction edge: the band's two branches lie within 1 meV of each other. Near Γ they part by 2αk, with a linear coefficient α of 0.10 eV Å across [0 0 1] and next to nothing along it. The spins turn the opposite way to k as k goes round the point, in Dresselhaus's pattern. Their component along any one axis makes up at most 50% of their squared length, with each direction of k weighted by its splitting squared. By the same measure, Rashba's pattern makes up 0%."]}, "run_times": {"this_calculation": ["r²SCAN+SOC single point with band energies (8 atoms, 75 k-points, with a search for the band edges over many further k-points): 46 s on 16 vCPUs (Intel Xeon)."]}}